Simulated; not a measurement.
{"formula": "Tl3Hg2ZnF9", "space_group": "P-3m1", "property": "Bader charges", "method": {"name": "r²SCAN, with Bader's analysis of the density", "program": "our DFT code", "known_error": "In our tests on over 100 crystals, our DFT code's and VASP's mean charges of an element differed by 0.01 e in the median, and by about 0.3 e at most, in perchlorates, where our DFT code's match a calculation with all the electrons."}, "notes": ["A Bader charge is not an oxidation state: in a salt it's usually smaller, and in an alloy it also counts how the atoms share the space.", "Our own script averages the atoms' charges, and gives any maximum of the density on a bond between two like atoms of a non-metal or metalloid to those atoms.", "The values leave out spin–orbit coupling.", "The remaining notes are on the crystal's structure and ground state.", "Without spin–orbit coupling, the gap in r²SCAN of a halide of Tl or Pb is typically about 10% too narrow."], "structure": {"cell": {"a": 6.206, "c": 7.53}, "sites": [["Tl", "1a", 0, 0, 0], ["Tl", "2d", "1/3", "2/3", 0.3202], ["Hg", "2d", "1/3", "2/3", 0.8116], ["Zn", "1b", 0, 0, 0.5], ["F", "3e", 0.5, 0, 0], ["F", "6i", 0.1528, 0.8472, 0.655]], "relaxed_in": "r²SCAN", "starting_structure": "a calculated one from the Alexandria database"}, "values": {"mean_charges_e": {"Tl": 0.9, "Hg": 1.31, "Zn": 1.53, "F": -0.76}, "mean_basin_volumes_Å3": {"Tl": 28.0, "Hg": 16.9, "Zn": 8.2, "F": 13.9}}, "ground_state": {"method": "r²SCAN", "program": "our DFT code", "energy_above_hull_meV_per_atom": 23, "magnetic_order": "none"}, "run_times": {"this_property": ["Our DFT code, r²SCAN single point with Bader charges (15 atoms, 144 k-points): 25 s on 4 vCPUs (Intel Xeon)."]}}